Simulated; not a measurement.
{"fragment": "Co(PF3)2", "formula": "CoP2F6", "face": "CoAl(110)", "about": "Part of a network of reactions for the thermal atomic layer deposition of CoAl on itself. The slab was cut from the crystal at rev-vdW-DF2's lattice (a = 2.839 Å), and is 6.2 Å thick, with its lowest 50% of atoms held and Al and Co outermost. It's the face that NiAl and RhAl have lowest in rev-vdW-DF2, and its surface energy is 5% above that of CoAl's own lowest, (210), at the middle of the film's range of chemical potentials. In rev-vdW-DF2's tests of this slab with Cl, CO and an adatom, a finer k-mesh than the energies' moved an energy of adsorption by up to 0.02 eV (0.8%), a wider cell (where the site was the same) by 0.006 eV (0.3%), and more held layers by 0.04 eV (1.9%), where the percentages are of those energies' mean size. The clean slab has no moment in rev-vdW-DF2, but r²SCAN+rVV10 has a magnetic state that is 41 meV an atom lower, which isn't used.", "method": "Plane-wave PAW DFT. rev-vdW-DF2 made the structures and vibrations, from starts that learned potentials proposed, and r²SCAN+rVV10, optB88-vdW and RPBE are single points on those structures. optB88-vdW is close kin to rev-vdW-DF2, so their agreement shows little, and RPBE has no dispersion, so it binds large fragments too weakly. A star marks what is adsorbed. Each fragment is alone in its cell on a clean face, where a film that grows is crowded and rough. Energies are electronic, with no zero-point energy unless they say so. The slab is Al32Co32, with its lowest 32 atoms held, in a cell of 0.91 nm² by 25 Å, with a dipole correction. Its k-mesh is 2×2 shifted for structures and 3×3 shifted for energies, which are extrapolated from a Gaussian smearing of 0.2 eV. Each energy had a search for lower electronic states. rev-vdW-DF2's also tested for a magnet, and the other methods have spin only where it found one. Free molecules and solids were relaxed in rev-vdW-DF2 too, in cells and meshes of their own, and each method has one cutoff for them and the slab. Atoms count as bonded within 1.22 times the sum of their covalent radii plus 0.1 Å, and hollows of different stacking aren't told apart. Wavenumbers are with the slab held still, so by the reduced mass the stretch of a bond to one of its atoms is too low, by up to about half where that atom is much the lighter.", "search": "The learned potential PET-MAD relaxed 112 starts, which were made by docking it at random sites. It then tried 96 changes to the lowest. Another learned potential relaxed 144 more starts. DFT relaxed 5 of the proposed structures.", "known_errors": ["Against 9 binding energies of H, O and small molecules on Ru, Rh and Ir, derived from measurements, the mean absolute error was 0.33 eV (29% of the mean size) in rev-vdW-DF2, 0.49 (43%) in r²SCAN+rVV10, 0.33 (29%) in optB88-vdW and 0.29 (25%) in RPBE. In rev-vdW-DF2, all of them were too strong. RPBE's error is mostly that of NH₃ and two alkanes, which it binds too weakly or not at all. In rev-vdW-DF2, 7 differences between them of over 0.2 eV (0.61 on average) were 25% off, and 100% had the right sign. So rev-vdW-DF2 missed our pass mark (0.2 eV and 25%, with differences under 50% off and 85% right in sign). Trends between faces are barely tested. No measured case had a halogen, a precursor or a large ligand, or was on Mo or a compound.", "In all 26 whole reactions that were checked against tabulated enthalpies (of metal halides, carbonyls and RuO₄), all four methods put the way from the gaseous precursor to the film too far uphill, by a mean 1.6 to 1.9 eV a molecule (47% to 57% of the mean size). Their spread doesn't show this error, and how it's shared among the steps is unknown.", "A random 75 early fragments were searched again, about three times as hard and from another seed. In rev-vdW-DF2 that found a state over 0.1 eV lower (3% of a mean formation energy) in 6 of them, by at most 0.8 eV. The larger ones among them had had about 50 to 65 starts on PET-MAD, where later ones have 112."], "first_starts_that_became_something_else_on_PET-MAD": {"Co(PF2)(PF3)* + F*": 30, "Co(PF2)F(PF3)*": 11, "Co(PF)(PF3)* + 2 F*": 7, "Co(PF2)(PF)* + 3 F*": 5, "others": 11}, "formation_energy_eV": {"reaction": "Co(solid) + 6 HF(g) + 2 PH3(g) → Co(PF3)2* + 6 H2(g)", "rev-vdW-DF2": -4.66, "r²SCAN+rVV10": -4.85, "optB88-vdW": -4.99, "RPBE": -2.83, "range": "2.16 eV, 50% of their mean size (0.33 eV without RPBE)", "signs": "agree"}, "in_rev-vdW-DF2": {"bonded": "Co to 2 Al and 2 Co", "bonds_to_the_slab_Å": {"Co1–Co(s)": [2.32, 2.32], "Co1–Al(s)": [2.56, 2.56]}, "own_bonds_Å": {"Co1–P3": 2.06, "F2–P3": 1.58, "P3–F4": 1.59, "P3–F5": 1.59, "Co1–P7": 2.06, "F6–P7": 1.59, "P7–F8": 1.58, "P7–F9": 1.59}, "bader_charge_e": -0.67, "bader_charges_e": {"Co1": -0.39, "F2": -0.79, "P3": 2.28, "F4": -0.82, "F5": -0.82, "F6": -0.82, "P7": 2.28, "F8": -0.79, "F9": -0.82}, "work_function_eV": {"clean": 5.0, "with_it": 5.63}, "d_band_centre_of_the_bonded_atoms_when_clean_eV": -0.72, "largest_move_of_a_slab_atom_Å": 0.09, "wavenumbers_cm-1": "19 25 37 38 44 78 84 107 138 182 183 210 244 315 330 336 357 361 366 494 500 757 772 772 773 794 853", "poses_and_their_eV_above_it_on_the_structures_mesh": [["Co to 2 Al and 2 Co", 0.0], ["Co to 2 Al and 2 Co", 0.23]], "structure_Å": "Co1 0.00 0.00 1.64; F2 0.81 1.11 4.50; P3 0.93 1.30 2.94; F4 0.56 2.86 2.94; F5 2.52 1.47 2.92; F6 -2.51 -1.48 2.93; P7 -0.93 -1.31 2.94; F8 -0.80 -1.12 4.50; F9 -0.56 -2.86 2.93; Al(s) -1.66 1.17 0.08; Al(s) 1.66 -1.17 0.08; Co(s) 0.83 1.18 -0.16; Co(s) -0.84 -1.18 -0.16"}, "run_times": ["a search for a fragment's poses with the learned potential PET-MAD (73 atoms): 724 s on 16 vCPUs (Intel Xeon).", "relaxations with a learned potential, and not DFT (73 atoms): 27 s on one shared H100.", "rev-vdW-DF2 relaxation of a slab, 6 runs (64 to 73 atoms): 17 to 517 s each on 16 vCPUs (AMD EPYC, Intel Xeon).", "rev-vdW-DF2 single point on a slab, with a search for lower electronic states, 3 runs (64 to 73 atoms): 11 to 771 s each on 16 vCPUs (AMD EPYC).", "r²SCAN+rVV10 single point on a slab, with a search for lower electronic states, 2 runs (64 to 73 atoms): 66 to 116 s each on 16 vCPUs (AMD EPYC).", "optB88-vdW single point on a slab, with a search for lower electronic states, 2 runs (64 to 73 atoms): 23 to 30 s each on 16 vCPUs (AMD EPYC).", "RPBE single point on a slab, with a search for lower electronic states, 2 runs (64 to 73 atoms): 18 to 30 s each on 16 vCPUs (AMD EPYC).", "rev-vdW-DF2 force constants of an adsorbate by finite differences in the DFT code, 2 runs (73 atoms): 202 to 721 s each on 16 vCPUs (AMD EPYC, Intel Xeon)."]}